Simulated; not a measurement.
{"formula": "CsCeHgS3", "space_group": "Cmcm", "property": "band gap", "method": {"name": "HSE06, without phonons or spin–orbit coupling", "program": "dft", "known_error": "We have no test on such magnets, and in our tests on 44 magnetic insulators of 3d metals HSE06 missed the measured gap by 0.7 eV on average."}, "notes": ["Spin–orbit coupling, which is left out, splits a partly filled f shell, and may change this gap markedly.", "Coordinates of k are in the reciprocal axes of the conventional cell.", "The remaining notes are on the crystal's structure and ground state.", "r²SCAN leaves the 4f electron of trivalent Ce at the Fermi level, which can make an insulator a metal. A partly filled 4f shell has several states in r²SCAN, and a calculation can end in one that is up to 0.1 eV per atom above the lowest.", "r²SCAN+rVV10 can choose the wrong magnetic order, or give one to a crystal that really has none."], "caution": "The crystal's structure or ground state is in some doubt; see the notes after the results.", "values": {"band_gap_eV": 2.87, "gap_type": "indirect", "valence_top_at": "zone-boundary point k = (0.5, 0.5, 0)", "conduction_bottom_at": "Γ", "least_direct_gap_eV": 2.9, "least_direct_gap_at": "Γ", "band_gap_with_spin_orbit_eV": null}, "structure": {"cell": {"a": 4.275, "b": 15.226, "c": 10.97}, "sites": [["Cs", "4c", 0, 0.2632, 0.25], ["Ce", "4a", 0, 0, 0], ["Hg", "4c", 0, 0.5519, 0.25], ["S", "4c", 0, 0.9447, 0.25], ["S", "8f", 0, 0.3772, 0.5473]], "relaxed_in": "r²SCAN+rVV10", "starting_structure": "a calculated one from the Open Quantum Materials Database"}, "ground_state": {"method": "r²SCAN+rVV10", "program": "dft", "energy_above_hull_meV_per_atom": 1, "band_gap_eV": 0.57, "band_gap_with_spin_orbit_eV": 0.53, "magnetic_order": "antiferromagnetic", "kind_of_order_is_decided_in_this_method": false}, "notes_on_the_results": {"notes": ["HSE06 with spin–orbit coupling isn't set up here for magnets. The change that the coupling makes in r²SCAN+rVV10 would leave a gap of 2.83 eV, but what it does to this partly filled shell there needn't hold in HSE06.", "The remaining notes are on the crystal's structure and ground state.", "The magnetic order is undecided, since the states that were compared may fill their orbitals differently."]}, "run_times": {"this_property": ["HSE06 single point with band energies (12 atoms, 24 k-points, bands at 5 k-points, spin-polarised): 11 min on 16 vCPUs (Intel Xeon)."]}}